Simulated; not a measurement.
{"fragment": "WO2", "formula": "WO2", "covered_by": "O*, 16 in the cell, or 12.9 a nm²", "face": "tetragonal WSi₂(112)", "about": "Part of a network of reactions for the thermal atomic layer deposition of WSi2 on itself. The slab was cut from the crystal at rev-vdW-DF2's lattice (a = 3.226, c = 7.858 Å), and is 8.4 Å thick, with its lowest 57% of atoms held and Si outermost. In rev-vdW-DF2 it had the lowest surface energy of 19 endings of 9 low-index faces that aren't polar, each in its smallest cell, at chemical potentials midway between those of the film's equilibria with its two neighbouring solids. In rev-vdW-DF2's tests of this slab with Cl, CO and an adatom, a finer k-mesh than the energies' moved an energy of adsorption by up to 0.005 eV (0.3%), a wider cell (where the site was the same) by 0.04 eV (2.4%), and more held layers by 0.09 eV (5.5%), where the percentages are of those energies' mean size. Its outer atoms shift off their symmetric places, in patterns that lie within 0.02 eV a cell of one another. The film is taken to be this form of the crystal, though it may grow in another, or be amorphous.", "method": "Plane-wave PAW DFT in our DFT code. rev-vdW-DF2 made the structures and vibrations, from starts that learned potentials proposed, and r²SCAN+rVV10, optB88-vdW and RPBE are single points on those structures. optB88-vdW is close kin to rev-vdW-DF2, so their agreement shows little. RPBE has no dispersion, so it binds large fragments too weakly, to the slab and to each other. A star marks what is adsorbed. Energies are electronic, with no zero-point energy unless they say so. PET-MAD ran with D3 dispersion. The slab is W24Si60, with its lowest 48 atoms held, in a cell of 1.24 nm² by 22.5 Å, with a dipole correction. Its k-mesh is 2×2 shifted for structures and 3×3 for energies, which are extrapolated from a Gaussian smearing of 0.2 eV. Each energy had a search for lower electronic states. rev-vdW-DF2's also tested for a magnet, and the other methods have spin only where it found one. In a bond or a structure the slab's atoms are marked (s) and the layer's (l), and z is from the slab's highest atom under the layer alone. Atoms count as bonded within 1.22 times the sum of their covalent radii plus 0.1 Å, and hollows of different stacking aren't told apart. Wavenumbers are with the slab held still, so by the reduced mass the stretch of a bond to one of its atoms is too low, by up to about half where that atom is much the lighter. The layer is held still too, so the stretch of a heavy atom's bond to one of its light atoms can be several times too low. The layer's copies are spectators, and whatever the equation names is added to them. Every structure has that same count, which stay whole on the slab but are arranged anew, and its energy is taken against the layer alone, as its own search arranged it, which needn't be the lowest way. What is added can squeeze the spectators into the rest of a small cell, which can cost more than on a wide face at this coverage. Only a metal atom that is added, bare or in a complex, may bond to spectators, and not if one of its ligands is their like. Any other bond to one counts as another species, and so as another step. Whether such a layer would form, or last at a process's temperature, isn't tested here.", "the_layer_alone_in_rev-vdW-DF2": {"copies_by_their_bonds": {"O to 2 Si": 12, "O to 2 Si and 1 W": 3, "O to 1 Si and 1 W": 1}, "copies_under_a_slab_atom": 3, "it_rebuilds_the_face": "It moves atoms of the slab by up to about 1.7 Å."}, "known_errors": ["Against 9 binding energies of H, O and small molecules on Ru, Rh and Ir, derived from measurements, the mean absolute error was 0.33 eV (29% of the mean size) in rev-vdW-DF2, 0.49 (43%) in r²SCAN+rVV10, 0.33 (29%) in optB88-vdW and 0.29 (25%) in RPBE. In rev-vdW-DF2, all of them were too strong. RPBE's error is mostly that of NH₃ and two alkanes, which it binds too weakly or not at all. In rev-vdW-DF2, 7 differences between them of over 0.2 eV (0.61 on average) were 25% off, and 100% had the right sign. So rev-vdW-DF2 missed our pass mark (0.2 eV and 25%, with differences under 50% off and 85% right in sign). Trends between faces are barely tested. No measured case had a halogen, a precursor or a large ligand, or was on Mo or a compound.", "In all 26 whole reactions that were checked against tabulated enthalpies (of metal halides, carbonyls and RuO₄), all four methods put the way from the gaseous precursor to the film too far uphill, by a mean 1.6 to 1.9 eV a molecule (47% to 57% of the mean size). Their spread doesn't show this error, and how it's shared among the steps is unknown.", "That check is of clean faces. Among spectators only two values were checked, water's binding among O on Ru and CO's barrier to burning among O on Rh (with 0.44 of a layer, against the measured 0.5), and the mean absolute error was 0.18 eV (20% of the mean size) in rev-vdW-DF2, 0.33 (37%) in r²SCAN+rVV10, 0.18 (21%) in optB88-vdW and 0.27 (30%) in RPBE. These are too few for a pass.", "A lower arrangement may exist. A fragment that is no step's reactant has seldom had such a start.", "Of 161 random states and tops on covered faces, a search twice as long from another seed found one lower by over 0.1 eV for 29 (18%), by 1.12 eV at most, and only a higher one for 25. It found one for 1 of the 2 that had none.", "In 14 random cases with no spin in the narrower cells, VASP's r²SCAN+rVV10 gave the saddles' heights over their two ends within 0.008 eV of this program's on average (1.0% of their mean size), and 0.04 eV at worst."], "search": "The learned potential PET-MAD relaxed 124 starts, and then 160 changes to the lowest. One more had DFT's state on the clean face, held while the spectators settled. Some were set aside, as it bonded to a spectator (64 starts); one of the slab's atoms left its site (15 starts); two spectators came within bonding distance (1 start); it broke up (1 start). Another learned potential relaxed the lowest again. DFT relaxed 5 of the proposed structures.", "reaction": "WO2(g) → WO2*", "its_energy_eV": {"covered": {"rev-vdW-DF2": -4.29, "r²SCAN+rVV10": -5.25, "optB88-vdW": -3.99, "RPBE": -2.95, "range": "2.30 eV, 56% of their mean size (1.26 eV without RPBE)", "signs": "agree"}, "clean": {"rev-vdW-DF2": -5.9, "r²SCAN+rVV10": -6.46, "optB88-vdW": -5.79, "RPBE": -4.9}}, "rise_from_the_clean_face_eV": {"rev-vdW-DF2": 1.61, "r²SCAN+rVV10": 1.2, "optB88-vdW": 1.81, "RPBE": 1.95, "range": "0.75 eV, 46% of their mean size (0.61 eV without RPBE)", "signs": "agree"}, "in_rev-vdW-DF2": {"bonded": "W to 5 Si and 2 W; O to 1 Si (×2)", "bonded_on_the_clean_face": "W to 5 Si and 2 W; O to 1 Si (×2)", "bonds_to_the_slab_Å": {"W1–Si(s)": [2.43, 2.53, 2.6, 2.86, 2.91], "W1–W(s)": [3.25, 3.4], "O2–Si(s)": [1.69], "O3–Si(s)": [1.68]}, "own_bonds_Å": {"W1–O2": 1.88, "W1–O3": 1.89}, "bader_charge_e": -1.46, "bader_charges_e": {"W1": 1.13, "O2": -1.29, "O3": -1.3}, "work_function_eV": {"the_layer_alone": 5.9, "with_it": 5.55}, "to_the_nearest_spectators_Å": ["O3–O(l) 2.57", "O2–O(l) 2.65", "O2–O(l) 2.71"], "structure_Å": "W1 0.00 0.00 0.08; O2 0.85 -1.40 1.00; O3 -1.26 1.03 1.05; Si(s) 0.07 0.20 -2.51; W(s) -0.71 2.68 -1.90; W(s) 2.49 -0.58 -1.93; Si(s) 1.58 1.63 -1.04; Si(s) -1.45 -1.38 -1.31; Si(s) -2.19 1.83 -0.09; Si(s) 1.84 -2.26 -0.08; O(l) -3.53 0.86 -0.12; O(l) 3.18 -2.64 0.78; O(l) 1.03 -3.79 -0.27"}, "doubts": ["Some of these results are doubtful; see the notes after them."], "notes_on_the_results": {"doubts": ["WO2*, with the layer, moves an atom of the slab by about 1.91 Å, so it doesn't simply lie on the face as that was cut.", "WO2* on the clean face moves distant atoms of the slab by up to 0.41 Å, so its energy may include a change of the face itself."]}, "run_times": ["a search for a fragment's layers with the learned potential PET-MAD (113 atoms): 4,256 s on 16 vCPUs (AMD EPYC).", "anneals by molecular dynamics, and relaxations with a learned potential, and not DFT (100 atoms): 118 s on one shared H100.", "relaxations with a learned potential, and not DFT, 2 runs (100 to 103 atoms): 2 s each on one shared H100.", "rev-vdW-DF2 relaxation of a slab in our DFT code, 8 runs (100 to 103 atoms): 87 to 172 s each on 16 vCPUs (AMD EPYC, Intel Xeon).", "rev-vdW-DF2 single point on a slab in our DFT code, with a search for lower electronic states, 4 runs (100 to 103 atoms): 41 to 484 s each on 16 vCPUs (AMD EPYC, Intel Xeon).", "a search for a fragment's poses with the learned potential PET-MAD (87 atoms): 573 s on 16 vCPUs (AMD EPYC).", "a search for a fragment's poses among spectators with the learned potential PET-MAD (103 atoms): 2,508 s on 16 vCPUs (Intel Xeon).", "a search for spectators' places around a held fragment with the learned potential PET-MAD (103 atoms): 463 s on 16 vCPUs (Intel Xeon).", "r²SCAN+rVV10 single point on a slab in our DFT code, with a search for lower electronic states, 2 runs (100 to 103 atoms): 231 to 247 s each on 16 vCPUs (Intel Xeon).", "optB88-vdW single point on a slab in our DFT code, with a search for lower electronic states, 2 runs (100 to 103 atoms): 63 to 82 s each on 16 vCPUs (Intel Xeon).", "RPBE single point on a slab in our DFT code, with a search for lower electronic states, 2 runs (100 to 103 atoms): 38 to 40 s each on 16 vCPUs (AMD EPYC, Intel Xeon).", "rev-vdW-DF2 force constants of an adsorbate by finite differences in our DFT code (103 atoms): 397 s on 16 vCPUs (Intel Xeon)."]}